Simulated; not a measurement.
{"formula": "C18H14O2S2", "space_group": "P-1", "property": "electric field gradients and quadrupole couplings", "method": {"name": "r²SCAN+rVV10", "program": "dft", "known_error": "In our tests on 74 crystals, 83 quadrupole couplings of various elements lay typically 10% from the measured ones, and within 25% four times in five, though small ones can be far off."}, "notes": ["The gradients are for atoms at rest. Vzz is the tensor's principal value of largest size. A coupling is the size of eQVzz/h, for the isotope's tabulated quadrupole moment Q (Stone, IAEA, INDC(NDS)-0833, 2021). A site's number counts its element's sites in the structure's order.", "Our tests had no ²H. Where water or a CH₃, NH₃ or NH₄ group turns, a measured coupling is an average, and can be far smaller."], "caution": "The crystal's structure or ground state is in some doubt; see the notes after the results.", "structure": {"cell": {"a": 3.784, "b": 9.793, "c": 10.636, "alpha": 112.28, "beta": 91.45, "gamma": 93.22}, "sites": [["C", "2i", 0.0198, 0.4229, 0.4742], ["C", "2i", 0.0629, 0.8275, 0.7053], ["C", "2i", 0.0674, 0.9116, 0.252], ["C", "2i", 0.1084, 0.0736, 0.8584], ["C", "2i", 0.1031, 0.6729, 0.6517], ["C", "2i", 0.1807, 0.9282, 0.8343], ["C", "2i", 0.1816, 0.646, 0.1652], ["C", "2i", 0.1982, 0.784, 0.2645], ["C", "2i", 0.3399, 0.5302, 0.1935], ["H", "2i", 0.0597, 0.6223, 0.065], ["H", "2i", 0.1809, 0.1679, 0.9517], ["H", "2i", 0.1603, 0.3801, 0.5405], ["H", "2i", 0.2429, 0.6329, 0.7203], ["H", "2i", 0.3175, 0.8924, 0.9059], ["H", "2i", 0.3292, 0.7996, 0.3619], ["H", "2i", 0.4524, 0.5652, 0.2997], ["O", "2i", 0.3584, 0.4021, 0.1135], ["S", "2i", 0.1356, 0.0821, 0.3857]], "relaxed_in": "r²SCAN+rVV10", "starting_structure": "a measured one from the Crystallography Open Database"}, "values": {"sites": {"C1": {"Vzz_1e21_V_per_m2": 2.68, "asymmetry": 0.35}, "C2": {"Vzz_1e21_V_per_m2": -2.6, "asymmetry": 0.1}, "C3": {"Vzz_1e21_V_per_m2": -2.16, "asymmetry": 0.38}, "C4": {"Vzz_1e21_V_per_m2": 2.76, "asymmetry": 0.31}, "C5": {"Vzz_1e21_V_per_m2": 2.68, "asymmetry": 0.45}, "C6": {"Vzz_1e21_V_per_m2": 2.32, "asymmetry": 0.29}, "C7": {"Vzz_1e21_V_per_m2": 2.53, "asymmetry": 0.24}, "C8": {"Vzz_1e21_V_per_m2": 3.66, "asymmetry": 0.33}, "C9": {"Vzz_1e21_V_per_m2": 4.5, "asymmetry": 0.18}, "H1": {"Vzz_1e21_V_per_m2": 2.74, "asymmetry": 0.08, "isotope": "2H", "quadrupole_coupling_size_MHz": 0.189, "highest_NQR_line_MHz": 0.146}, "H2": {"Vzz_1e21_V_per_m2": 2.76, "asymmetry": 0.06, "isotope": "2H", "quadrupole_coupling_size_MHz": 0.191, "highest_NQR_line_MHz": 0.146}, "H3": {"Vzz_1e21_V_per_m2": 2.81, "asymmetry": 0.08, "isotope": "2H", "quadrupole_coupling_size_MHz": 0.194, "highest_NQR_line_MHz": 0.15}, "H4": {"Vzz_1e21_V_per_m2": 2.73, "asymmetry": 0.08, "isotope": "2H", "quadrupole_coupling_size_MHz": 0.189, "highest_NQR_line_MHz": 0.145}, "H5": {"Vzz_1e21_V_per_m2": 2.9, "asymmetry": 0.06, "isotope": "2H", "quadrupole_coupling_size_MHz": 0.2, "highest_NQR_line_MHz": 0.153}, "H6": {"Vzz_1e21_V_per_m2": 2.74, "asymmetry": 0.07, "isotope": "2H", "quadrupole_coupling_size_MHz": 0.19, "highest_NQR_line_MHz": 0.146}, "H7": {"Vzz_1e21_V_per_m2": 2.44, "asymmetry": 0.07, "isotope": "2H", "quadrupole_coupling_size_MHz": 0.169, "highest_NQR_line_MHz": 0.129}, "O": {"Vzz_1e21_V_per_m2": -17.0, "asymmetry": 0.2, "Vzz_axis": "at 90° to its shortest bond (to C)", "isotope": "17O", "quadrupole_coupling_size_MHz": 10.5, "highest_NQR_line_MHz": 3.13}, "S": {"Vzz_1e21_V_per_m2": 16.1, "asymmetry": 0.67, "isotope": "33S", "quadrupole_coupling_size_MHz": 27.0, "highest_NQR_line_MHz": 14.5}}}, "ground_state": {"method": "r²SCAN+rVV10", "program": "dft", "energy_above_hull_meV_per_atom": 237, "magnetic_order": "none"}, "notes_on_the_results": {"notes": ["By Löwdin's projections, O's p orbital along the axis of Vzz holds 1.84 electrons, and the two across it 1.45 each on average. These counts move charge from anions to cations, so they compare only between sites with like neighbours, and to about 0.03 electron. In our tests such counts followed large changes of a gradient, but not always those of about 10%.", "The remaining notes are on the crystal's structure and ground state.", "Its volume ends 8% smaller than in the measured structure from which it began. The calculation leaves out thermal and zero-point expansion.", "In our tests on crystals of molecules, so narrow a gap in r²SCAN+rVV10 was typically 25 to 40% narrower than HSE06's, which may itself be too narrow."]}, "run_times": {"this_property": ["r²SCAN+rVV10 single point with electric field gradients (36 atoms, 120 k-points): 17 s on 16 vCPUs (AMD EPYC).", "r²SCAN+rVV10 single point (36 atoms, 120 k-points): 13 s on 16 vCPUs (AMD EPYC).", "Together these used 8.0 vCPU-minutes."]}}